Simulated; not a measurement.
{"material": "amorphous SiO₂/largely crystalline HfO₂ with an oxide layer of 75% Rb and 25% Ti", "family": "dipole layers between amorphous silica and largely crystalline hafnia", "design": {"dopant": "Ti", "codopant": "Rb", "share": 75}, "added_cations_1e14_per_cm2": {"Rb": 5.44, "Ti": 1.81}, "method": "Learned potentials made this structure. NEP89 quenched the two films, and PET-MAD relaxed them, and then, with every mass set to 25 u, melted the middle of the stack at 5000 K, held it at 3200 K for 4.5 ps, cooled it to 1400 K in 9 ps and then to 100 K, and relaxed it. r²SCAN at 500 eV (PAW, Γ point, dipole correction) then relaxed it for up to 12 steps, towards 0.12 eV/Å. Atoms tagged 0 stayed where the potentials put them, and those tagged 2 moved as one body. The undoped stacks' and crystalline oxides' values were calculated beforehand in the DFT code, with the same PAW files. A threshold shift is the vacuum step of a blank, which is the same stack with a layer of HfO₂, less this stack's.", "check_against_measurements": "This method missed its check: for six elements, differences between mean shifts were 0.32 V off, where 0.25 was allowed and predicting no change gives 0.44. That supports a large change's direction, and not its size. The other quantities are unchecked. No measured shift was compared for Rb. Measured with Ti alone, in other stacks: about +0.25 V for 1 nm of its oxide (Maeng et al., Applied Physics Letters 96, 082905, 2010).", "limits": "There is no silicon channel, gate metal or fixed charge, and the layer was put at the interface by hand. The potentials have no explicit long-range electrostatics. PET-MAD's energies favour large dipoles more than r²SCAN's do, so it probably exaggerates differences between layers. The slab's free faces can set its gap. The melt's height is fixed by an assumed volume for each oxide, which the added thickness mostly repeats.", "note": "This is one small glass. Its step scatters from glass to glass by 0.6 to 1.2 V, depending on the layer, so only the mean of many is a prediction. A state's shares are as the DFT code divides it among the atoms, and another division would give other shares.", "zero_of_the_shifts": "The blank only adds HfO₂ to HfO₂, which should shift nothing, yet its vacuum step lies 0.26 ± 0.05 V from that of the stack with no layer, for an unknown cause. So the zero of these shifts is unsure by about that much, and those from the blank were mostly more negative than the measured ones.", "threshold_shift_of_all_cells_V": {"mean": -1.564, "standard_error": 0.106, "cells": 126, "mean_from_the_stack_with_no_layer": -1.302}, "r2SCAN": {"vacuum_step_hafnia_less_silica_eV": -2.933, "slab_gap_eV": 2.476, "highest_filled_state_shares": {"O": 0.93, "Si": 0.05, "Hf": 0.0, "Rb": 0.02, "Ti": 0.0}, "lowest_empty_state_shares": {"O": 0.4, "Si": 0.0, "Hf": 0.59, "Rb": 0.0, "Ti": 0.01}, "threshold_shift_V": 0.989, "largest_force_left_eV_per_angstrom": 1.509, "dopants": {"Rb": {"effective_coordination_number": 5.57, "oxygen_bond_angstrom": 2.944, "share_of_its_oxygens_on_Si": 0.8, "share_of_its_oxygens_on_Hf": 0.28}, "Ti": {"effective_coordination_number": 3.98, "oxygen_bond_angstrom": 1.82, "share_of_its_oxygens_on_Si": 0.75, "share_of_its_oxygens_on_Hf": 0.25}}, "Si_O_Si_bridges": 42, "oxygens_on_one_Si": 13, "O_O_bonds": 0}, "structure_from_the_learned_potentials": {"cell_angstrom": [10.5, 10.5, 30.0], "elements": "O O O O O Si Si O Si Si Si Si O O O O O O Si O O O Si O Si Si O Si Si O O O O O O Si O O O O Si O O O O Si Si Si O O O Si Si Si O O O O O O O Si O O O Si O O Si Si O O Hf Hf O Hf Hf O Hf O O O O O Hf O O O O Hf O O Hf Hf Hf Hf Hf O Hf O O Hf Hf O O O O O O O O Hf O O Hf O Hf O O O O O Hf O O Hf O O O O O Hf O O O O Hf O Hf O O O Hf O O Rb O O Ti Rb Rb O Rb Ti O Rb O Rb O", "tags": "111000101010110100111100010011000101110011101011010100111101110001110000212121122211121111122121111122212111222222222221211111122122211121121222111111111111111", "positions_angstrom": [[7.773, 0.562, 10.387], [1.85, 6.823, 10.61], [2.967, 7.526, 12.892], [3.056, 2.138, 5.595], [9.836, 2.84, 7.888], [6.588, 8.017, 8.844], [9.491, 8.983, 12.178], [6.633, 6.939, 7.64], [2.732, 8.204, 9.826], [5.746, 5.693, 7.152], [6.544, 5.245, 14.16], [9.728, 3.36, 6.333], [9.65, 9.294, 10.592], [1.593, 2.186, 12.362], [7.892, 8.933, 8.69], [0.323, 8.383, 12.874], [4.562, 0.267, 6.762], [6.863, 2.815, 7.828], [6.982, 7.123, 11.908], [6.195, 1.474, 15.344], [7.06, 5.682, 12.622], [6.793, 7.267, 10.291], [1.737, 2.535, 6.428], [1.404, 1.349, 7.505], [3.181, 6.99, 7.008], [1.484, 5.346, 10.12], [0.522, 5.616, 8.837], [4.098, 9.515, 7.629], [3.751, 9.36, 17.168], [1.875, 9.174, 10.933], [2.936, 9.624, 8.78], [5.341, 8.984, 8.518], [10.031, 4.957, 6.458], [2.373, 10.03, 13.411], [1.696, 6.51, 6.606], [0.433, 2.745, 11.368], [4.14, 8.274, 10.685], [5.161, 3.212, 10.235], [3.284, 7.019, 8.642], [5.412, 4.876, 8.514], [1.911, 8.825, 12.535], [0.535, 1.863, 9.987], [8.318, 7.892, 12.396], [1.871, 3.975, 7.197], [1.96, 3.633, 14.519], [6.883, 3.196, 6.233], [4.089, 4.35, 10.868], [2.747, 2.945, 13.362], [3.531, 8.483, 6.506], [3.548, 3.802, 12.25], [0.426, 2.668, 5.473], [4.254, 7.268, 11.925], [5.512, 3.273, 8.628], [0.095, 1.511, 8.46], [0.611, 4.374, 11.143], [8.962, 10.363, 12.9], [2.832, 4.452, 9.842], [5.143, 5.999, 14.68], [6.562, 4.777, 6.103], [4.015, 1.949, 13.809], [9.428, 2.52, 11.988], [8.699, 10.029, 9.508], [9.449, 0.382, 8.362], [4.343, 6.039, 6.428], [8.344, 2.953, 5.625], [5.646, 2.185, 14.063], [6.056, 3.727, 13.937], [5.662, 7.801, 12.596], [0.892, 5.282, 7.298], [4.426, 1.811, 6.386], [4.299, 2.592, 7.809], [5.72, 2.302, 5.538], [7.432, 1.771, 24.097], [0.455, 2.755, 20.389], [2.179, 0.628, 24.517], [0.483, 7.96, 20.355], [3.931, 1.778, 24.097], [5.649, 9.422, 20.695], [9.218, 0.162, 19.324], [2.176, 5.881, 24.525], [0.429, 3.031, 22.518], [9.179, 8.321, 24.466], [5.549, 6.884, 20.341], [9.198, 1.622, 20.724], [3.935, 2.722, 20.38], [5.684, 0.628, 24.52], [2.572, 5.637, 17.028], [5.218, 6.184, 17.423], [3.975, 4.239, 18.997], [7.459, 2.757, 20.415], [0.322, 6.562, 18.812], [0.426, 5.557, 22.71], [3.927, 7.031, 24.094], [2.062, 0.165, 19.083], [9.18, 9.689, 22.988], [5.845, 5.298, 19.098], [7.45, 8.011, 20.353], [7.517, 4.09, 18.848], [9.202, 5.437, 19.321], [7.592, 9.352, 18.867], [9.177, 5.879, 24.527], [0.428, 1.774, 24.098], [5.68, 9.692, 22.992], [0.358, 1.334, 18.77], [5.679, 5.884, 24.524], [2.093, 4.135, 20.789], [5.782, 4.173, 20.868], [2.175, 9.385, 20.844], [7.432, 0.306, 22.699], [5.678, 3.07, 24.472], [9.18, 3.066, 24.48], [2.178, 9.695, 22.988], [2.176, 8.322, 24.46], [0.428, 8.283, 22.508], [7.43, 7.028, 24.097], [0.428, 0.31, 22.702], [9.179, 4.438, 23.005], [7.438, 3.029, 22.518], [5.675, 8.324, 24.466], [3.968, 1.115, 19.019], [3.93, 8.283, 22.508], [2.346, 6.798, 20.263], [2.009, 5.255, 18.895], [5.763, 1.684, 20.578], [5.271, 9.91, 17.265], [5.863, 0.225, 19.039], [0.34, 9.345, 18.934], [7.434, 8.278, 22.51], [3.928, 5.556, 22.711], [7.558, 1.358, 18.766], [3.932, 0.309, 22.704], [5.679, 4.444, 23.002], [2.181, 3.069, 24.472], [2.14, 1.635, 20.575], [9.165, 9.391, 20.893], [0.32, 4.061, 18.8], [0.427, 7.03, 24.094], [3.487, 8.849, 18.719], [3.897, 8.049, 20.48], [9.178, 0.623, 24.518], [9.194, 4.167, 20.883], [7.431, 5.555, 22.711], [2.176, 4.442, 23.001], [3.931, 3.031, 22.515], [9.208, 6.895, 20.738], [3.767, 0.743, 10.96], [7.577, 6.589, 18.851], [6.452, 1.5, 12.734], [4.016, 6.329, 16.13], [7.318, 7.892, 16.312], [4.912, 9.766, 14.238], [7.75, 5.431, 15.172], [0.877, 0.883, 15.06], [8.091, 1.234, 12.042], [4.612, 5.809, 11.306], [10.5, 5.556, 13.841], [2.523, 10.404, 17.071], [8.17, 2.936, 16.332], [3.693, 8.145, 16.105]]}, "structure_after_r2SCAN": {"cell_angstrom": [10.5, 10.5, 30.0], "elements": "O O O O O Si Si O Si Si Si Si O O O O O O Si O O O Si O Si Si O Si Si O O O O O O Si O O O O Si O O O O Si Si Si O O O Si Si Si O O O O O O O Si O O O Si O O Si Si O O Hf Hf O Hf Hf O Hf O O O O O Hf O O O O Hf O O Hf Hf Hf Hf Hf O Hf O O Hf Hf O O O O O O O O Hf O O Hf O Hf O O O O O Hf O O Hf O O O O O Hf O O O O Hf O Hf O O O Hf O O Rb O O Ti Rb Rb O Rb Ti O Rb O Rb O", "tags": "111000101010110100111100010011000101110011101011010100111101110001110000212121122211121111122121111122212111222222222221211111122122211121121222111111111111111", "positions_angstrom": [[7.906, 0.449, 10.465], [1.856, 6.853, 10.602], [3.098, 7.485, 12.91], [3.056, 2.138, 5.595], [9.836, 2.84, 7.888], [6.588, 8.017, 8.844], [9.658, 8.87, 12.101], [6.633, 6.939, 7.64], [2.78, 8.205, 9.861], [5.746, 5.693, 7.152], [7.148, 4.868, 13.934], [9.728, 3.36, 6.333], [9.797, 9.149, 10.501], [1.709, 2.118, 12.252], [7.892, 8.933, 8.69], [0.437, 8.198, 12.827], [4.562, 0.267, 6.762], [6.863, 2.815, 7.828], [7.094, 7.064, 11.869], [5.99, 1.486, 15.37], [7.298, 5.574, 12.46], [6.829, 7.266, 10.282], [1.737, 2.535, 6.428], [1.404, 1.349, 7.505], [3.181, 6.99, 7.008], [1.503, 5.362, 10.104], [0.522, 5.616, 8.837], [4.098, 9.515, 7.629], [5.837, 9.019, 17.657], [2.082, 9.227, 11.079], [2.936, 9.624, 8.78], [5.341, 8.984, 8.518], [10.031, 4.957, 6.458], [2.336, 9.864, 13.792], [1.696, 6.51, 6.606], [0.494, 2.712, 11.348], [4.237, 8.197, 10.668], [5.161, 3.188, 10.242], [3.284, 7.019, 8.642], [5.412, 4.876, 8.514], [2.016, 8.801, 12.66], [0.54, 1.837, 9.978], [8.392, 7.888, 12.366], [1.871, 3.975, 7.197], [2.188, 3.289, 14.588], [6.883, 3.196, 6.233], [4.099, 4.33, 10.878], [2.853, 2.793, 13.27], [3.531, 8.483, 6.506], [3.51, 3.901, 12.292], [0.426, 2.668, 5.473], [4.354, 7.205, 11.912], [5.512, 3.273, 8.628], [0.095, 1.511, 8.46], [0.659, 4.343, 11.118], [9.263, 10.287, 12.829], [2.86, 4.477, 9.841], [5.938, 5.514, 14.881], [6.562, 4.777, 6.103], [4.22, 1.86, 13.481], [9.513, 2.488, 12.022], [8.79, 9.955, 9.502], [9.449, 0.382, 8.362], [4.343, 6.039, 6.428], [8.344, 2.953, 5.625], [5.799, 2.002, 13.932], [6.53, 3.415, 13.609], [5.766, 7.656, 12.639], [0.892, 5.282, 7.298], [4.426, 1.811, 6.386], [4.299, 2.592, 7.809], [5.72, 2.302, 5.538], [9.318, 1.194, 24.593], [2.316, 2.211, 20.884], [4.065, 0.051, 25.013], [2.336, 7.433, 20.83], [5.818, 1.201, 24.593], [7.567, 8.865, 21.293], [11.074, -0.37, 19.803], [4.062, 5.304, 25.021], [2.315, 2.454, 23.014], [11.065, 7.744, 24.962], [7.394, 6.34, 20.726], [11.071, 1.064, 21.212], [5.812, 2.229, 20.88], [7.57, 0.05, 25.016], [4.372, 5.266, 17.616], [7.197, 5.318, 17.641], [5.822, 3.75, 19.504], [9.322, 2.218, 20.888], [2.185, 6.031, 19.351], [2.313, 4.98, 23.206], [5.813, 6.454, 24.59], [3.946, -0.332, 19.59], [11.066, 9.112, 23.484], [7.717, 4.756, 19.498], [9.309, 7.447, 20.823], [9.37, 3.544, 19.314], [11.061, 4.892, 19.791], [9.42, 8.81, 19.382], [11.063, 5.302, 25.023], [2.314, 1.197, 24.594], [7.567, 9.115, 23.488], [2.248, 0.801, 19.282], [7.565, 5.306, 25.02], [3.973, 3.614, 21.319], [7.658, 3.628, 21.332], [4.085, 8.857, 21.3], [9.318, -0.271, 23.195], [7.565, 2.493, 24.968], [11.066, 2.489, 24.976], [4.064, 9.118, 23.484], [4.062, 7.746, 24.956], [2.314, 7.706, 23.003], [9.316, 6.451, 24.593], [2.314, -0.268, 23.198], [11.065, 3.861, 23.501], [9.325, 2.452, 23.014], [7.561, 7.747, 24.962], [5.829, 0.687, 19.525], [5.816, 7.706, 23.004], [4.264, 6.326, 20.693], [3.874, 4.735, 19.448], [7.627, 1.131, 21.114], [7.251, 9.804, 17.636], [7.699, -0.313, 19.614], [2.23, 8.814, 19.425], [9.32, 7.701, 23.006], [5.814, 4.979, 23.207], [9.395, 0.815, 19.297], [5.819, -0.268, 23.2], [7.565, 3.867, 23.498], [4.067, 2.492, 24.968], [4.012, 1.116, 21.097], [11.056, 8.833, 21.37], [2.215, 3.528, 19.326], [2.313, 6.453, 24.59], [5.805, 8.515, 19.25], [5.812, 7.552, 20.978], [11.064, 0.046, 25.014], [11.055, 3.613, 21.367], [9.317, 4.978, 23.206], [4.062, 3.865, 23.497], [5.817, 2.454, 23.011], [11.053, 6.336, 21.217], [4.085, 0.585, 10.905], [9.444, 6.055, 19.292], [6.63, 1.05, 12.859], [5.769, 5.864, 16.662], [8.923, 7.314, 16.378], [4.969, 9.45, 14.464], [8.483, 4.908, 14.766], [2.824, 1.227, 16.078], [8.274, 1.115, 12.099], [4.714, 5.752, 11.303], [11.077, 5.42, 13.655], [4.44, 9.824, 17.616], [8.334, 2.485, 16.239], [5.866, 7.723, 16.704]]}, "run_times": ["melt and quench of 2 cells with the learned potential PET-MAD, 64 runs (159 atoms): 2,963 to 5,869 s each on 4 vCPUs (AMD EPYC, Intel Xeon).", "r²SCAN relaxation, 126 runs (159 atoms): 98 to 1,283 s each on 16 vCPUs (AMD EPYC, Intel Xeon).", "HSE06 single point, 4 runs (159 atoms): 597 to 708 s each on 16 vCPUs (AMD EPYC)."]}